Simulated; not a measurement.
{"formula": "RbKMnS3", "space_group": "P-1", "property": "electric field gradients and quadrupole couplings", "method": {"name": "r²SCAN+rVV10", "program": "dft", "known_error": "In our tests on 74 crystals, none a known magnet or with a U, 83 quadrupole couplings lay typically 10% from the measured ones, but small ones can be far off, and in four salts with nearly degenerate d orbitals Fe's Mössbauer splittings were mostly 1.6 to 3 times too large."}, "notes": ["The gradients are for atoms at rest. Vzz is the tensor's principal value of largest size. A coupling is the size of eQVzz/h, for the isotope's tabulated quadrupole moment Q (Stone, IAEA, INDC(NDS)-0833, 2021). A site's number counts its element's sites in the structure's order.", "The gradients are those of the magnetic state, whose order, uneven filling of the orbitals or slight distortion can give a site a gradient or an asymmetry that the structure's symmetry forbids. Where it makes a site's atoms differ, the largest is given. An NQR line leaves out the hyperfine field of that order, which would split it.", "The remaining notes are on the crystal's structure and ground state.", "The crystal's structure is within 0.1 Å of space group C2/m.", "Without a U, the gap in r²SCAN+rVV10 of a compound with moments on an open d shell can be several times too narrow.", "r²SCAN+rVV10 can choose the wrong magnetic order, or give one to a crystal that really has none."], "caution": "Some of these results are doubtful; see the notes after them.", "structure": {"cell": {"a": 6.641, "b": 7.128, "c": 8.658, "alpha": 70.99, "beta": 67.54, "gamma": 62.39}, "sites": [["Rb", "2i", 0.1905, 0.4376, 0.1794], ["K", "2i", 0.4133, 0.8071, 0.3648], ["Mn", "2i", 0.1131, 0.949, 0.8254], ["S", "2i", 0.1235, 0.1655, 0.5896], ["S", "2i", 0.2437, 0.0012, -0.0002], ["S", "2i", 0.3042, 0.6376, 0.7571]], "relaxed_in": "r²SCAN+rVV10", "starting_structure": "a calculated one from the Open Quantum Materials Database"}, "values": {"sites": {"Rb": {"Vzz_1e21_V_per_m2": 3.06, "asymmetry": 0.1, "isotope": "87Rb", "quadrupole_coupling_size_MHz": 9.89, "highest_NQR_line_MHz": 4.95}, "K": {"Vzz_1e21_V_per_m2": 1.18, "asymmetry": 0.98, "isotope": "39K", "quadrupole_coupling_size_MHz": 1.73, "highest_NQR_line_MHz": 0.991}, "Mn": {"Vzz_1e21_V_per_m2": -3.14, "asymmetry": 0.18, "Vzz_axis": "at 40° to its shortest bond (to S)", "isotope": "55Mn", "quadrupole_coupling_size_MHz": 25.1, "highest_NQR_line_MHz": 7.47}, "S1": {"Vzz_1e21_V_per_m2": -7.9, "asymmetry": 0.81, "isotope": "33S", "quadrupole_coupling_size_MHz": 13.3, "highest_NQR_line_MHz": 7.31}, "S2": {"Vzz_1e21_V_per_m2": -5.73, "asymmetry": 0.43, "isotope": "33S", "quadrupole_coupling_size_MHz": 9.61, "highest_NQR_line_MHz": 4.95}, "S3": {"Vzz_1e21_V_per_m2": 7.63, "asymmetry": 0.85, "isotope": "33S", "quadrupole_coupling_size_MHz": 12.8, "highest_NQR_line_MHz": 7.13}}}, "ground_state": {"method": "r²SCAN+rVV10", "program": "dft", "energy_above_hull_meV_per_atom": 75, "magnetic_order": "antiferromagnetic"}, "notes_on_the_results": {"notes": ["By Löwdin's projections, Mn's d orbitals hold 5.56 electrons, and dxy + dx²−y² − (dxz + dyz)/2 − dz² is −0.17, with z along the axis of Vzz. These counts move charge from anions to cations, so they compare only between sites with like neighbours, and to about 0.03 electron. A positive imbalance makes Vzz more positive, but uneven p orbitals, which aren't counted, often outweigh it.", "Where the asymmetry is near 1, Vzz's sign and axis say little."]}, "run_times": {"this_property": ["r²SCAN+rVV10 single point with electric field gradients (24 atoms, 72 k-points, spin-polarised): 2.1 min on 16 vCPUs (Intel Xeon).", "r²SCAN+rVV10 single point (24 atoms, 72 k-points, spin-polarised): 1.8 min on 16 vCPUs (Intel Xeon).", "Together these used 62 vCPU-minutes."]}}